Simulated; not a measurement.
{"formula": "Ag3MgF7", "space_group": "C2/m", "property": "magnetic ordering temperature, exchange couplings and magnons", "method": {"name": "r²SCAN fit to collinear orders' energies, with a classical Monte Carlo", "program": "The DFT code and UppASD 6.0.2", "known_error": "Our tests had too few crystals with such spins to give its error."}, "notes": ["These values belong to the calculated collinear order, which may well not be the real one, and another order would have others.", "The couplings are from the energies of collinear orders, with the relaxed crystal held. 20 runs were made, in cells of up to 22 atoms. The k-meshes have 72 to 144 points.", "The model leaves out anisotropy, which can hold a collinear order against a small gain.", "The Curie–Weiss temperature is much rougher than an ordering temperature, and can have the wrong sign where couplings compete.", "A coupling's neighbours are the number of such pairs that an atom of its first site has, on average.", "With the same couplings, quantum spins S would have mean-field and Curie–Weiss temperatures (S + 1)/S times as large as these classical ones.", "An element's sites are numbered as they come in the structure.", "The remaining notes are on the crystal's structure and ground state.", "r²SCAN can choose the wrong magnetic order, or give one to a crystal that really has none."], "caution": "The crystal's structure or ground state is in some doubt; see the notes after the results.", "values": {"neel_temperature_K": null, "mean_field_temperature_K": null, "curie_weiss_temperature_K": -55, "model_keeps_the_order": false, "magnon_bandwidth_meV": null, "mean_spins_with_what_they_induce_μB": {"Ag2": 1.0}, "chief_couplings": [{"pair": "Ag2–Ag2", "distance_Å": 3.47, "neighbours": 1, "spins": "opposed", "J_meV": 4.6}, {"pair": "Ag2–Ag2", "distance_Å": 3.77, "neighbours": 2, "spins": "opposed", "J_meV": 1.4}, {"pair": "Ag2–Ag2", "distance_Å": 4.3, "neighbours": 1, "spins": "opposed", "J_meV": -28.4}, {"pair": "Ag2–Ag2", "distance_Å": 5.28, "neighbours": 2, "spins": "opposed", "J_meV": 0.7}, {"pair": "Ag2–Ag2", "distance_Å": 5.4, "neighbours": 4, "spins": "parallel", "J_meV": 0.5}, {"pair": "Ag2–Ag2", "distance_Å": 5.5, "neighbours": 2, "spins": "parallel", "J_meV": 0.9}, {"pair": "Ag2–Ag2", "distance_Å": 6.98, "neighbours": 2, "spins": "opposed", "J_meV": 0.7}]}, "structure": {"cell": {"a": 7.498, "b": 7.769, "c": 5.498, "beta": 113.63}, "sites": [["Ag", "2a", 0, 0, 0], ["Ag", "4h", 0, 0.2765, 0.5], ["Mg", "2b", 0, 0.5, 0], ["F", "2c", 0, 0, 0.5], ["F", "4i", 0.3342, 0, 0.2029], ["F", "8j", 0.1381, 0.3042, 0.2402]], "relaxed_in": "r²SCAN", "starting_structure": "a calculated one from the Alexandria database"}, "ground_state": {"method": "r²SCAN", "program": "dft", "energy_above_hull_meV_per_atom": 74, "magnetic_order": "antiferromagnetic"}, "notes_on_the_results": {"notes": ["They are fitted to E = −Σ J e·e over pairs of unit vectors, so a positive J favours parallel spins. There are 11 couplings, out to 7.5 Å, which take in those of longer bonds. Of the couplings, 4 are too small to tell from none, and taken as none. The fit misses the energies by 0.67 meV per spin, where those energies span 34 meV per spin. With only 7 of the couplings it misses by 1.2, so the others may be standing in for something else, and the results are rough. Divalent silver is like divalent copper, for which KCuF₃ came out over four times too warm, and it has hardly been tested here. One of the orders lies 4.8 meV per spin below the calculated order.", "All of one atom's couplings add up to: Ag2 +22.2 meV. In such a sum each counts as positive where it favours this order. In the model, parallel spins lie 18 meV per spin above this order, with the structure held.", "Cooled in UppASD, the model ends in a spiral or canted state, 5.7 meV per spin below this order. That gain is 34.0% of the cooled state's energy. In that state the Ag2–Ag2 pairs at 3.47 Å that are opposed in this order have a mean cosine of +0.99, and the Ag2–Ag2 pairs at 3.77 Å that are opposed in this order have a mean cosine of +0.13.", "In a classical Monte Carlo (UppASD) the cooled state orders at 14 K, against 130 K in mean field. Since that state isn't the collinear order that was calculated, neither of its temperatures is given as a value.", "The remaining notes are on the crystal's structure and ground state.", "The crystal's relaxation began in space group Cm with 11 atoms in the primitive cell, and ended within 0.03 Å of the higher symmetry of space group C2/m.", "Started from a learned potential's guess instead, DFT relaxes the crystal into another form, with space group P-1 and 13.52 Å³ per atom, which is 5 meV per atom lower, and which the energy above the hull doesn't count.", "Without a U, the gap in r²SCAN of a compound with moments on an open d shell can be several times too narrow."]}, "run_times": {"this_property": ["r²SCAN single point, 19 runs (spin-polarised): from 14 s to 78 s (both of those: 22 atoms, 72 k-points) on 16 vCPUs, summing to 7.6 min.", "r²SCAN single point (11 atoms, 144 k-points, spin-polarised): 29 s on 4 vCPUs (AMD EPYC).", "UppASD, classical Heisenberg Monte Carlo temperature scan with the model's ground state (2 spins and 14 couplings per cell, supercells of some thousands of spins): 33 s on 16 vCPUs (AMD EPYC).", "Together these used 2.2 vCPU-hours."]}}